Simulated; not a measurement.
{"formula": "ZrPd6Zn5", "space_group": "Cmmm", "property": "plasma frequency and Fermi velocity", "method": {"name": "r²SCAN", "program": "The DFT code and BoltzTraP2 26.3.1", "known_error": "In our tests on 28 metals, its plasma frequencies missed the measured ones by 13% in the median and were mostly too high, most of all in the magnets Fe and FeSn, at 1.7 and 2.6 times the measured."}, "notes": ["BoltzTraP2 interpolated the bands from 1367 irreducible k-points. The sums over the Fermi surface are at 300 K, without spin–orbit coupling. The plasma frequency is Drude's, unscreened. All electrons are taken to have one mean free path λ, which isn't calculated. Correlations that make electrons heavier are left out."], "structure": {"cell": {"a": 4.088, "b": 12.169, "c": 7.087}, "sites": [["Zr", "2a", 0, 0, 0], ["Pd", "4l", 0, 0.5, 0.2581], ["Pd", "8n", 0, 0.1691, 0.2586], ["Zn", "2d", 0, 0, 0.5], ["Zn", "4i", 0, 0.3268, 0], ["Zn", "4j", 0, 0.3371, 0.5]], "relaxed_in": "r²SCAN", "starting_structure": "a calculated one from the Alexandria database"}, "values": {"plasma_frequency_eV": 4.24, "rms_fermi_velocity_1e5_m_per_s": 6.09, "resistivity_times_mean_free_path_1e-16_ohm_m2": 17.4, "lowest_plasma_frequency_eV": 2.72, "highest_plasma_frequency_eV": 5.49, "resistivity_times_mean_free_path_along_best_axis_1e-16_ohm_m2": 10.6, "resistivity_times_mean_free_path_along_worst_axis_1e-16_ohm_m2": 39.6}, "ground_state": {"method": "r²SCAN", "program": "dft", "energy_above_hull_meV_per_atom": 27, "magnetic_order": "none"}, "notes_on_the_results": {"notes": ["The plasma frequency is 5.49 eV along c, 4.04 along a and 2.72 along b, with a root mean square of 4.24. On their own k-mesh, these sums have 0.27 states per eV and atom at the Fermi level.", "The resistivity times λ is 10.6 × 10⁻¹⁶ Ω m² along c, 18.8 along a and 39.6 along b, with a harmonic mean of 17.4."]}, "run_times": {"this_property": ["r²SCAN single point with band energies, 8 runs (12 atoms, 240 k-points): from 11 s (bands at 88 k-points) to 27 s (bands at 684 k-points) on 16 vCPUs (AMD EPYC), summing to 2.7 min.", "BoltzTraP2, band interpolation and Boltzmann transport, 4 runs (12 atoms, 7 bands): from 6 s (88 irreducible k-points) to 13 s (1,367 irreducible k-points) on 4 vCPUs (AMD EPYC), summing to 33 s.", "Together these used 46 vCPU-minutes."]}}